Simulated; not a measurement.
{"formula": "Ni3IrB2", "space_group": "C2/m", "property": "electric field gradients and quadrupole couplings", "method": {"name": "r²SCAN", "program": "our DFT code", "known_error": "These runs use's own PAW data, which differ from the ground state's."}, "notes": ["The gradients are for atoms at rest. Vzz is the tensor's principal value of largest size. A coupling is the size of eQVzz/h, for the isotope's tabulated quadrupole moment Q (Stone, IAEA, INDC(NDS)-0833, 2021). A site's number counts its element's sites in the structure's order.", "Spin–orbit coupling is left out, which can move the gradients at and beside Ir. In our tests it moved some heavy elements' by next to nothing, and Bi's in Bi₂Se₃ by over half."], "caution": "The crystal's structure or ground state is in some doubt; see the notes after the results.", "structure": {"cell": {"a": 11.849, "b": 3.04, "c": 7.261, "beta": 112.28}, "sites": [["Ni", "4i", 0.0777, 0, 0.1969], ["Ni", "4i", 0.2087, 0, 0.577], ["Ni", "4i", 0.2959, 0, 0.9189], ["Ir", "4i", 0.4252, 0, 0.2982], ["B", "4i", 0.1116, 0, 0.9232], ["B", "4i", 0.3862, 0, 0.5834]], "relaxed_in": "r²SCAN", "starting_structure": "a calculated one from the Alexandria database"}, "values": {"sites": {"Ni1": {"Vzz_1e21_V_per_m2": -2.97, "asymmetry": 0.49, "isotope": "61Ni", "quadrupole_coupling_size_MHz": 11.7, "highest_NQR_line_MHz": 6.05}, "Ni2": {"Vzz_1e21_V_per_m2": -3.43, "asymmetry": 0.31, "isotope": "61Ni", "quadrupole_coupling_size_MHz": 13.4, "highest_NQR_line_MHz": 6.82}, "Ni3": {"Vzz_1e21_V_per_m2": -4.01, "asymmetry": 0.38, "isotope": "61Ni", "quadrupole_coupling_size_MHz": 15.7, "highest_NQR_line_MHz": 8.03}, "Ir": {"Vzz_1e21_V_per_m2": 16.6, "asymmetry": 0.76, "Vzz_axis": "along b", "isotope": "191Ir", "quadrupole_coupling_size_MHz": 327, "highest_NQR_line_MHz": 179}, "B1": {"Vzz_1e21_V_per_m2": 0.58, "asymmetry": 0.3, "isotope": "11B", "quadrupole_coupling_size_MHz": 0.574, "highest_NQR_line_MHz": 0.291}, "B2": {"Vzz_1e21_V_per_m2": -0.64, "asymmetry": 0.39, "isotope": "11B", "quadrupole_coupling_size_MHz": 0.623, "highest_NQR_line_MHz": 0.319}}}, "ground_state": {"method": "r²SCAN", "program": "our DFT code", "energy_above_hull_meV_per_atom": 48, "magnetic_order": "none"}, "notes_on_the_results": {"notes": ["By Löwdin's projections in our DFT code, Ir's d orbitals hold 7.88 electrons, and dxy + dx²−y² − (dxz + dyz)/2 − dz² is −0.01, with z along the axis of Vzz. These counts move charge from anions to cations, so they compare only between sites with like neighbours, and to about 0.03 electron. A positive imbalance makes Vzz more positive, but uneven p orbitals, which aren't counted, often outweigh it.", "The gradient at Ir is less sure than the known error says.", "The gradient at Ni1, Ni2 and Ni3 is less sure than the known error says. In our repeats of gradients over 0.3 × 10²¹ V/m² that passed our other checks, our DFT code's and VASP's sizes differed by over a quarter at 17 of 48 sites of Ni, against 4% of the sites of most other elements.", "At Ni1, Ni2, Ni3, B1 and B2, a coarser mesh of k-points may change the gradient by up to a quarter, or by 0.04 × 10²¹ V/m² where it is small.", "The remaining notes are on the crystal's structure and ground state.", "Started from a learned potential's guess instead, DFT relaxes the crystal into another form, with space group C2/m and 10.15 Å³ per atom, which is 9 meV per atom lower, and which the energy above the hull doesn't count."]}, "run_times": {"this_property": ["Our DFT code, r²SCAN single point with electric field gradients (12 atoms, 1,620 k-points): 98 s on 4 vCPUs (Intel Xeon).", "Our DFT code, r²SCAN single point with electric field gradients on a coarser k-mesh as a check (12 atoms, 875 k-points): 43 s on 4 vCPUs (Intel Xeon).", "Our DFT code, r²SCAN single point (12 atoms, 875 k-points): 26 s on 16 vCPUs (AMD EPYC).", "Together these used 16 vCPU-minutes."]}}